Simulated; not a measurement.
{"formula": "SrRu2Ge2", "space_group": "I4/mmm", "property": "vacancy", "of": {"defect": "Sr vacancy", "charge": 0}, "method": {"name": "r²SCAN supercell, relaxed in a fixed cell", "program": "dft", "known_error": "In 25 pure metals the vacancy's energy was 0.3 eV from the measured one on average and up to 1.1 eV off; no alloy or metallic compound was checked, and of magnetic compounds only two oxides, whose O vacancies were 0.3 and 0.9 eV too high."}, "notes": ["It is in a supercell of 50 atoms that repeats every 9.7 Å.", "In the compound the chemical potential of Sr is at most its element's, and wherever it is lower, the vacancy costs less by as much."], "structure": {"cell": {"a": 4.321, "c": 10.323}, "sites": [["Sr", "2a", 0, 0, 0], ["Ru", "4d", 0, 0.5, 0.25], ["Ge", "4e", 0, 0, 0.3575]], "relaxed_in": "r²SCAN", "starting_structure": "a calculated one from the Materials Project"}, "values": {"formation_energy_with_its_atom_put_in_its_element_eV": 3.93, "the_same_with_no_atom_moved_eV": 3.98, "element_as": "fcc Sr (space group Fm-3m, ferromagnetic in r²SCAN, unlike the real metal; the moments lower that metal by about 8 meV per Sr atom)", "change_of_net_moment_muB": 0.0}, "ground_state": {"method": "r²SCAN", "program": "dft", "energy_above_hull_meV_per_atom": 0, "magnetic_order": "none"}, "notes_on_the_results": {"notes": ["Relaxing moves the nearest atoms: 8 Ru by 0.01 Å inwards; 10 Ge by 0.02 Å inwards on average.", "A learned potential (PET-OMat) gave DFT its first guess, and found no other low minimum by pushing the atoms around this vacancy."]}, "run_times": {"this_property": ["The learned potential PET-OMat, relaxations of a supercell with a vacancy (49 atoms, 1 defect position): 27 s on 16 vCPUs (AMD EPYC).", "r²SCAN relaxation in a fixed cell, 2 runs (18 k-points, 4 steps): 28 s (50 atoms) and 30 s (49 atoms) on 16 vCPUs (AMD EPYC).", "r²SCAN single point, 4 runs (49 atoms): from 18 s (18 k-points) to 2.7 min (150 k-points) on 16 vCPUs (AMD EPYC), summing to 4.4 min.", "r²SCAN single point, 2 runs (5 atoms): 9 s (180 k-points) and 43 s (1,500 k-points) on 4 vCPUs (AMD EPYC).", "Together these used 97 vCPU-minutes.", "Its runs, timed or not, include those on the perfect crystal, but not any shared ones behind its element's energy."]}}